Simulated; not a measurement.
{"formula": "V9O17", "space_group": "P1", "property": "band gap", "method": {"name": "HSE06, without phonons or spin–orbit coupling", "program": "dft", "known_error": "In our tests on seven magnetic oxides of Ti or V, HSE06's gap was 0.9 to 2.2 eV wider than the measured one."}, "notes": ["The least direct gap is taken within one spin.", "HSE06's band edges were sought on its k-mesh, at points where the ground state's bands lie at or near their edges, and where its own levels pointed to a narrower gap. So a place that symmetry doesn't fix is usually taken from those bands, and is only rough.", "HSE06 can hold up moments and open a false gap in a compound that is really a metal, as many with one d electron or a mixed valence are.", "Coordinates of k are in the reciprocal axes of the conventional cell.", "The remaining notes are on the crystal's structure and ground state.", "r²SCAN+U can choose the wrong magnetic order, or give one to a crystal that really has none."], "caution": "Some of these results are doubtful; see the notes after them.", "values": {"band_gap_eV": 0.81, "gap_type": "indirect", "valence_top_at": "zone-boundary point k = (0.5, −0.5, 0.5)", "conduction_bottom_at": "near k = (0.12, 0.11, −0.53)", "least_direct_gap_eV": 1.01, "least_direct_gap_at": "near k = (0.26, −0.41, 0.32)", "sizes_of_the_largest_moments_within_atomic_spheres_μB": {"V": 1.44, "O": 0.1}}, "structure": {"cell": {"a": 5.459, "b": 6.96, "c": 14.544, "alpha": 96.26, "beta": 90.55, "gamma": 108.09}, "sites": [["V", "1a", 0, 0, 0], ["V", "1a", -0.0051, 0.496, 0.9968], ["V", "1a", 0.0992, 0.4933, 0.5642], ["V", "1a", 0.097, 1.0024, 0.57], ["V", "1a", 0.1383, 0.4011, 0.7694], ["V", "1a", 0.138, 0.9065, 0.7733], ["V", "1a", 0.241, 0.8793, 0.3444], ["V", "1a", 0.2491, 0.3836, 0.3387], ["V", "1a", 0.4127, 0.2847, 0.1187], ["V", "1a", 0.4116, 0.7871, 0.117], ["V", "1a", 0.5343, 0.7891, 0.6842], ["V", "1a", 0.5437, 0.2908, 0.689], ["V", "1a", 0.5851, 0.2034, 0.892], ["V", "1a", 0.5773, 0.7036, 0.8894], ["V", "1a", 0.6744, 0.1888, 0.4502], ["V", "1a", 0.6746, 0.6904, 0.4526], ["V", "1a", 0.8264, 0.0689, 0.2238], ["V", "1a", 0.8307, 0.5764, 0.2256], ["O", "1a", 0.0271, 0.8491, 0.4529], ["O", "1a", 0.0563, 0.6241, 0.1218], ["O", "1a", 0.1023, 0.2688, 0.0332], ["O", "1a", 0.1306, 0.5894, 0.3111], ["O", "1a", 0.1314, 0.1285, 0.7075], ["O", "1a", 0.1833, 0.2448, 0.2192], ["O", "1a", 0.1851, 0.7773, 0.6291], ["O", "1a", 0.2193, 0.0421, 0.8883], ["O", "1a", 0.2903, 0.7049, 0.7974], ["O", "1a", 0.2939, 0.0028, 0.0749], ["O", "1a", 0.3058, 0.5227, 0.4747], ["O", "1a", 0.3699, 0.1734, 0.3821], ["O", "1a", 0.3701, 0.4893, 0.6572], ["O", "1a", 0.3623, 0.6509, 0.9795], ["O", "1a", 0.4448, 0.1449, 0.5689], ["O", "1a", 0.4625, 0.9037, 0.2352], ["O", "1a", 0.4859, 0.4058, 0.8216], ["O", "1a", 0.5183, 0.5613, 0.145], ["O", "1a", 0.5425, 0.89, 0.4242], ["O", "1a", 0.5402, 0.0542, 0.7497], ["O", "1a", 0.6051, 0.5483, 0.334], ["O", "1a", 0.6201, 0.3277, 0.0051], ["O", "1a", 0.7002, 0.9877, 0.9235], ["O", "1a", 0.7042, 0.2833, 0.1923], ["O", "1a", 0.7218, 0.8243, 0.5898], ["O", "1a", 0.7677, 0.9404, 0.1012], ["O", "1a", 0.7843, 0.4759, 0.4994], ["O", "1a", 0.7878, 0.7787, 0.7729], ["O", "1a", 0.8649, 0.4129, 0.6815], ["O", "1a", 0.8829, 0.2129, 0.3575], ["O", "1a", 0.8862, 0.7141, 0.9543], ["O", "1a", 0.9352, 0.3548, 0.8678], ["O", "1a", 0.9636, 0.1975, 0.5386], ["O", "1a", 0.9532, 0.8742, 0.2676]], "relaxed_in": "r²SCAN+U (U = 1 eV on V)", "starting_structure": "a calculated one from the Materials Project"}, "ground_state": {"method": "r²SCAN+U", "program": "dft", "energy_above_hull_meV_per_atom": 9, "band_gap_eV": 0.06, "magnetic_order": "ferromagnetic"}, "notes_on_the_results": {"notes": ["Those differ slightly, which adds to the error of any difference between the runs, and can by itself fail a check.", "Both edges belong to the majority spin."]}, "run_times": {"this_property": ["HSE06 single point with band energies, 4 runs (52 atoms, 18 k-points, spin-polarised): from 5.3 min to 7.8 min (both of those: bands at 11 k-points) on 32 vCPUs (AMD EPYC), summing to 27 min.", "PBEsol+U single point, 4 runs (52 atoms, 6 k-points, spin-polarised): 49 s to 2.1 min each on 4 vCPUs (AMD EPYC), summing to 5.6 min.", "PBEsol+U search for the lowest filling of the orbitals (52 atoms, 6 k-points, spin-polarised, light settings): 3.3 min on 16 vCPUs (AMD EPYC).", "PBEsol+U single point, 3 runs (52 atoms, 6 k-points, spin-polarised): 3.4 to 5.8 min each on 4 vCPUs (AMD EPYC), summing to 15 min.", "Together these used 17 vCPU-hours."]}}